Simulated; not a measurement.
{"formula": "Nb4VS8", "space_group": "P6_3/mmc", "property": "magnetic ground state among collinear orders", "method": {"name": "r²SCAN", "program": "dft", "known_error": "On metals of V to Ni other than oxides and halides in our tests, it told rightly whether a magnet has a net moment or is an antiferromagnet in 82 of 96, made strong magnets' net moments 14% too large on average, and gave moments to 13 of 22 that have no magnetic order. Its competing phases and elements may have used one too. Put on one zero, their energies agreed within 0.13 meV per atom in nine of ten, but about one magnetic run in fifty ended in another state."}, "notes": ["The moments are spins alone, and a site's is that within a sphere whose radius is about 0.4 of its atom's shortest bond.", "A label such as Nb1 counts that element's sites, in the structure's order.", "The polarisation is averaged over about 0.1 eV.", "Moments that are too large can reverse the polarisation's sign, as they do in iron.", "In our tests r²SCAN made most magnetic metals' net moments too large, a few by over half. A weak moment can be several times too large, and even a large one may not be real.", "Without a U, r²SCAN can turn an insulating sulfide or selenide with moments into a metal, as r²SCAN did GaV₄S₈ in our tests, though most such metals had no gap in HSE06 either."], "caution": "Some of these results are doubtful; see the notes after them.", "values": {"magnetic_order": "ferromagnetic", "kind_of_order_is_decided_in_this_method": false, "net_moment_μB_per_formula_unit": 1.85, "magnetisation_T": 0.091, "site_moments_μB": {"Nb1": -0.05, "V": 1.77}, "spin_polarisation_at_fermi_level_percent": 11, "list_of_orders": [{"order": "spins opposed in half of the V–V pairs at 6.12 Å and none at 6.69 Å", "energy_meV_per_magnetic_atom": -2.0}, {"order": "parallel spins", "energy_meV_per_magnetic_atom": 0}, {"order": "spins opposed in all of the V–V pairs at 6.12 Å and 2/3 at 6.69 Å", "energy_meV_per_magnetic_atom": 0.2}, {"order": "spins opposed in none of the V–V pairs at 6.12 Å and 2/3 at 6.69 Å", "energy_meV_per_magnetic_atom": 4.2}]}, "structure": {"cell": {"a": 6.685, "c": 12.232}, "sites": [["Nb", "2b", 0, 0, 0.25], ["Nb", "6h", 0.4947, 0.9894, 0.25], ["V", "2a", 0, 0, 0], ["S", "4f", "1/3", "2/3", 0.1208], ["S", "12k", 0.1661, 0.3322, 0.6224]], "relaxed_in": "r²SCAN", "starting_structure": "a calculated one from the Materials Project"}, "ground_state": {"method": "r²SCAN", "program": "dft", "energy_above_hull_meV_per_atom": 0}, "notes_on_the_results": {"notes": ["By their coarse meshes of k-points, the list's energies can be several meV off.", "The magnetic order is undecided, since the lowest states are too close to rank with confidence. One of them has opposed spins and no net moment, and the values are for another.", "No state is clearly lower than this one, of those found from 14 collinear starts. The list's distances and energies, per V, are from rougher runs with fewer k-points, on one structure close to the final one. With the two compared states relaxed and with the full k-points, the best other state lies 0.5 meV per V lower. That is so slight that parallel spins are shown by convention. The list leaves out further states, from +9.7 up."]}}